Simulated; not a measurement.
{"formula": "Fe3B", "space_group": "Pnma", "property": "magnetocrystalline anisotropy and orbital moments", "method": {"name": "r²SCAN with spin–orbit coupling, in the projected form, by second variation, summed by tetrahedra, without the spins' canting", "program": "dft", "known_error": "On 20 ferromagnetic metals in our tests, given their measured structures and orders, it had the measured easy direction for 16 and the anisotropy constant within a factor of two for 10, but another order can reverse its sign. r²SCAN has no unique form for spins that can tilt. On 60 random magnets with small cells, in the DFT code but with smearing, older PAW data and coarser k-meshes, the spin–orbit part in its multicollinear form, which we trust less, differed from the projected form's by a median of 21%, and had the other sign for 6."}, "notes": ["The anisotropy is for 0 K, and includes the dipolar energy. We haven't tested the orbital moments against measurements.", "An element's sites are numbered as they come in the structure.", "The remaining notes are on the crystal's structure and ground state.", "r²SCAN puts the magnetic metals Cr, Fe and Co too low in energy beside many of their compounds, so one that has been made can seem unstable, most of all where that element is among its competing phases.", "r²SCAN can give a metal moments that are too large, or that the real one lacks, and can choose the wrong order."], "caution": "Some of these results are doubtful; see the notes after them.", "structure": {"cell": {"a": 5.491, "b": 6.702, "c": 4.322}, "sites": [["Fe", "4c", 0.0195, 0.25, 0.1087], ["Fe", "8d", 0.176, 0.0552, 0.6459], ["B", "4c", 0.386, 0.25, 0.9209]], "relaxed_in": "r²SCAN", "starting_structure": "a calculated one from the Materials Project"}, "values": {"anisotropy_constant_MJ_per_m3": 0.016, "anisotropy_energy_meV_per_magnetic_atom": 0.0013, "hard_axis": "c", "direction_is_clear_of_the_k_point_error": false, "spin_magnetisation_T": 2.1, "orbital_moments_μB": {"spins along a": {"Fe1": 0.059, "Fe2": 0.055}, "spins along b": {"Fe1": 0.055, "Fe2": 0.056}}}, "measured": ["Measured on Fe3B (phase not stated): magnetic anisotropy constant -0.3 MJ/m³ (298 K).", "Measured on Fe3B (tetragonal, I-4): magnetic anisotropy constant -0.32 MJ/m³ (298 K).", "Measured on Fe3B (phase not stated): saturation magnetisation 1.608 T.", "Measured on Fe3B (tetragonal, I-4): saturation magnetisation 1.62 T (298 K)."], "ground_state": {"method": "r²SCAN", "program": "dft", "energy_above_hull_meV_per_atom": 21, "magnetic_order": "ferromagnetic"}, "notes_on_the_results": {"notes": ["Spin–orbit coupling is added to the collinear state by second variation. In r²SCAN the spin moments within atomic spheres are Fe1 2.67, Fe2 2.40, B −0.21 μB.", "The easiest direction comes out as a. Spins along b cost 0.0013 meV per magnetic atom more, and along c, the hardest, 0.0558. The barrier between the first two is K = 0.016 MJ/m³, to within about 0.018 from the k-points and how they are summed. K is too near its error, so which direction is easier isn't settled.", "In meV per magnetic atom, the energy along b less that along a is made of +0.0012 from spin–orbit coupling in second variation with smearing, +0.0024 from removing the smearing and −0.0023 from the dipolar fields between the atoms (without a sample's shape). Half the change in each element's spin–orbit energy is Fe +0.0024, B −0.0001. That splits what two elements cause together equally between them, and would add up to the first part if second order were exact. Here the shares add up to +0.0024, which is far from it, so they are at best a rough guide to which element causes the anisotropy.", "Orbital moments are means over a site's atoms, projected on orthogonalised (Löwdin) atomic orbitals, in second variation, and positive where parallel to the atom's spin.", "The anisotropy field 2|K|/M would be 0.0188 T and the hardness 0.07, but no field, magnetic hardness or energy product is given as a value, since K's sign isn't settled.", "The dipolar part is summed over the spin density of the run without spin–orbit coupling. It leaves out each atom's field on itself, taking an atom to be all the points that lie nearest to it. With touching spheres as the atoms, it would be −0.0025 meV per magnetic atom, in place of −0.0023.", "In its projected form, r²SCAN sees the spin density only along the direction that is being tested, so a tilt of the spins away from that direction has no exchange field. Symmetry lets the spins cant when they lie along some of these directions. The projected form leaves out the energy of that canting, which can exceed the whole anisotropy, and reverse its sign.", "The finest k-mesh has 2,592 points. The directions' energies are summed on it by tetrahedra, which have no smearing but converge more slowly with the k-mesh. The density, the spin and orbital moments and the elements' shares have a Gaussian smearing of 0.1 eV. The PAW data and the cutoff, of 561 eV, are the defaults of the DFT code."]}, "run_times": {"this_property": ["r²SCAN single point (16 atoms, 324 k-points, spin-polarised): 26 s on 8 vCPUs (Intel Xeon).", "NumPy and SciPy, dipolar sum over the spin density: 6 s on 8 vCPUs (Intel Xeon).", "r²SCAN single point with force-theorem magnetic anisotropy, continued from the converged state (16 atoms, 324 k-points, 2,592-point k-mesh for the non-self-consistent bands, spin-polarised): 6.4 min on 8 vCPUs (Intel Xeon).", "Together these used 55 vCPU-minutes."]}}